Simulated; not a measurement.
{"formula": "FeNb2VSe10", "space_group": "Pm", "property": "altermagnetism and spin splitting", "method": {"name": "r²SCAN+rVV10", "program": "dft", "known_error": "Its classing of a given order agreed with a second analysis for all 137 antiferromagnets in our tests, so it is as sure as the calculated order and structure."}, "notes": ["These values belong to the calculated collinear order, which may well not be the real one, and another order would have others.", "In the calculated order, spins are opposed in all of the Fe–V pairs at 3.05 Å and in none of the Fe–Fe pairs at 3.49 Å. The real crystal's pattern can be another.", "The remaining notes are on the crystal's structure and ground state.", "Without a U, r²SCAN+rVV10 can turn an insulating sulfide or selenide with moments into a metal, as r²SCAN did GaV₄S₈ in our tests, though most such metals had no gap in HSE06 either.", "r²SCAN+rVV10 can give a metal moments that are too large, or that the real one lacks, and can choose the wrong order."], "structure": {"cell": {"a": 9.167, "b": 3.491, "c": 10.474, "beta": 115.19}, "sites": [["Fe", "1a", 0, 0, 0], ["Nb", "1a", 0.2853, 0, 0.5564], ["Nb", "1b", 0.8344, 0.5, 0.2818], ["V", "1b", 0.1088, 0.5, 0.8173], ["Se", "1a", 0.0503, 0, 0.2853], ["Se", "1a", 0.3177, 0, 0.8272], ["Se", "1a", 0.5996, 0, 0.1551], ["Se", "1a", 0.7181, 0, 0.4056], ["Se", "1a", 0.8937, 0, 0.7452], ["Se", "1b", 0.0693, 0.5, 0.5534], ["Se", "1b", 0.2095, 0.5, 0.0744], ["Se", "1b", 0.3954, 0.5, 0.4277], ["Se", "1b", 0.5231, 0.5, 0.6765], ["Se", "1b", 0.8031, 0.5, 1.0083]], "relaxed_in": "r²SCAN+rVV10", "starting_structure": "a calculated one from the Materials Project"}, "values": {"is_altermagnet": false, "largest_spin_moment_within_a_sphere_μB": 3.2}, "ground_state": {"method": "r²SCAN+rVV10", "program": "dft", "energy_above_hull_meV_per_atom": 10, "magnetic_order": "antiferromagnetic"}, "notes_on_the_results": {"notes": ["It isn't an altermagnet, since a translation takes one spin's atoms to the other's, which makes the two spins' bands the same at every k-point. None of the orders that were searched is one."]}}